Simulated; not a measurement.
{"fragment": "SiClF3", "formula": "SiClF3", "face": "MnP-type RhSi(011)", "about": "Part of a network of reactions for the thermal atomic layer deposition of RhSi on itself. The slab was cut from the crystal at rev-vdW-DF2's lattice (a = 5.570, b = 3.107, c = 6.393 Å), and is 7.0 Å thick, with its lowest 50% of atoms held and Si outermost. In rev-vdW-DF2 it had the lowest surface energy of 38 endings of 9 low-index faces that aren't polar, each in its smallest cell, at chemical potentials midway between those of the film's equilibria with its two neighbouring solids. In rev-vdW-DF2's tests of this slab with Cl, CO and an adatom, a finer k-mesh than the energies' moved an energy of adsorption by up to 0.02 eV (1.2%), and more held layers by 0.05 eV (3.8%), where the percentages are of those energies' mean size. The film is taken to be this form of the crystal, though it may grow in another, or be amorphous.", "method": "Plane-wave PAW DFT. rev-vdW-DF2 made the structures and vibrations, from starts that learned potentials proposed, and r²SCAN+rVV10, optB88-vdW and RPBE are single points on those structures. optB88-vdW is close kin to rev-vdW-DF2, so their agreement shows little, and RPBE has no dispersion, so it binds large fragments too weakly. A star marks what is adsorbed. Each fragment is alone in its cell on a clean face, where a film that grows is crowded and rough. Energies are electronic, with no zero-point energy unless they say so. The slab is Rh48Si48, with its lowest 48 atoms held, in a cell of 1.58 nm² by 25 Å, with a dipole correction. Its k-mesh is 2×2 shifted for structures and 2×2 shifted for energies, which are extrapolated from a Gaussian smearing of 0.2 eV. Each energy had a search for lower electronic states. rev-vdW-DF2's also tested for a magnet, and the other methods have spin only where it found one. Free molecules and solids were relaxed in rev-vdW-DF2 too, in cells and meshes of their own, and each method has one cutoff for them and the slab. Atoms count as bonded within 1.22 times the sum of their covalent radii plus 0.1 Å, and hollows of different stacking aren't told apart. Wavenumbers are with the slab held still, so by the reduced mass the stretch of a bond to one of its atoms is too low, by up to about half where that atom is much the lighter.", "search": "The learned potential PET-MAD relaxed 112 starts, which were made by bringing the free molecule down onto the face, so a form that lies behind a barrier isn't among them. It then tried 96 changes to the lowest. Another learned potential relaxed 144 more starts. DFT relaxed 5 of the proposed structures.", "known_errors": ["Against 9 binding energies of H, O and small molecules on Ru, Rh and Ir, derived from measurements, the mean absolute error was 0.33 eV (29% of the mean size) in rev-vdW-DF2, 0.49 (43%) in r²SCAN+rVV10, 0.33 (29%) in optB88-vdW and 0.29 (25%) in RPBE. In rev-vdW-DF2, all of them were too strong. RPBE's error is mostly that of NH₃ and two alkanes, which it binds too weakly or not at all. In rev-vdW-DF2, 7 differences between them of over 0.2 eV (0.61 on average) were 25% off, and 100% had the right sign. So rev-vdW-DF2 missed our pass mark (0.2 eV and 25%, with differences under 50% off and 85% right in sign). Trends between faces are barely tested. No measured case had a halogen, a precursor or a large ligand, or was on Mo or a compound.", "A random 75 early fragments were searched again, about three times as hard and from another seed. In rev-vdW-DF2 that found a state over 0.1 eV lower (3% of a mean formation energy) in 6 of them, by at most 0.8 eV. The larger ones among them had had about 50 to 65 starts on PET-MAD, where later ones have 112."], "adsorption_energy_eV": {"reaction": "SiClF3(g) → SiClF3*", "rev-vdW-DF2": -0.3, "r²SCAN+rVV10": -0.37, "optB88-vdW": -0.4, "RPBE": 0.16, "range": "0.56 eV, 182% of their mean size (0.10 eV without RPBE)", "signs": "differ, but only by RPBE's"}, "formation_energy_eV": {"reaction": "3 HF(g) + SiH4(g) + HCl(g) → SiClF3* + 4 H2(g)", "rev-vdW-DF2": -4.94, "r²SCAN+rVV10": -5.35, "optB88-vdW": -5.22, "RPBE": -4.0, "range": "1.35 eV, 28% of their mean size (0.41 eV without RPBE)", "signs": "agree"}, "desorption": {"about": "Whole, by detailed balance with an ideal gas, assuming that every collision sticks with no barrier, on 15 sites a nm². It may react sooner. The adsorbate's atoms vibrate harmonically on a rigid slab, with imaginary modes and those under 50 cm⁻¹ raised to that, which understates the entropy of what is loosely bound.", "°C": [200, 300, 400], "rev-vdW-DF2_zero_point_change_on_adsorbing_eV": 0.02, "free_energy_of_adsorption_at_10_Pa_eV": {"rev-vdW-DF2": [0.86, 1.08, 1.31], "r²SCAN+rVV10": [0.78, 1.01, 1.23], "optB88-vdW": [0.76, 0.99, 1.21]}, "log10_rate_constant_per_s": {"rev-vdW-DF2": [13.0, 13.3, 13.6], "r²SCAN+rVV10": [12.2, 12.7, 13.0], "optB88-vdW": [12.0, 12.5, 12.8], "range": [1.0, 0.8, 0.8]}, "unbound_at_this_structure_or_too_weakly_bound_for_a_rate_in": ["RPBE"]}, "in_rev-vdW-DF2": {"bonded": "no bond to the slab", "bonds_to_the_slab_Å": "none, and the nearest contact is 3.39 Å", "own_bonds_Å": {"F1–Si2": 1.58, "Si2–F3": 1.58, "Si2–F4": 1.58, "Si2–Cl5": 2.02}, "bader_charge_e": -0.06, "bader_charges_e": {"F1": -0.85, "Si2": 3.22, "F3": -0.85, "F4": -0.83, "Cl5": -0.74}, "work_function_eV": {"clean": 4.84, "with_it": 4.85}, "largest_move_of_a_slab_atom_Å": 0.01, "wavenumbers_cm-1": "9 14 22 35 38 39 207 208 317 327 328 556 829 953 959", "poses_and_their_eV_above_it_on_the_structures_mesh": [["no bond to the slab", 0.0], ["no bond to the slab", 0.04], ["no bond to the slab", 0.06]], "structure_Å": "F1 0.00 0.00 2.71; Si2 0.04 -1.41 3.43; F3 1.43 -2.10 3.13; F4 -0.07 -1.17 4.99; Cl5 -1.49 -2.57 2.81"}, "run_times": ["a search for a fragment's poses with the learned potential PET-MAD (101 atoms): 452 s on 16 vCPUs (AMD EPYC).", "relaxations with a learned potential, and not DFT (101 atoms): 13 s on one shared H100.", "rev-vdW-DF2 relaxation of a slab, 6 runs (96 to 101 atoms): 34 to 404 s each on 16 vCPUs (AMD EPYC, Intel Xeon).", "rev-vdW-DF2 single point on a slab, with a search for lower electronic states, 3 runs (96 to 101 atoms): 30 to 228 s each on 16 vCPUs (AMD EPYC).", "r²SCAN+rVV10 single point on a slab, with a search for lower electronic states, 2 runs (96 to 101 atoms): 138 to 495 s each on 16 vCPUs (AMD EPYC, Intel Xeon).", "optB88-vdW single point on a slab, with a search for lower electronic states, 2 runs (96 to 101 atoms): 26 to 113 s each on 16 vCPUs (AMD EPYC, Intel Xeon).", "RPBE single point on a slab, with a search for lower electronic states, 2 runs (96 to 101 atoms): 19 to 39 s each on 16 vCPUs (AMD EPYC).", "rev-vdW-DF2 force constants of an adsorbate by finite differences in the DFT code (101 atoms): 523 s on 16 vCPUs (AMD EPYC)."]}